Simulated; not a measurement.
{"material": "amorphous Si₀.₈Sr₀.₂O₁.₈ on 3C-SiC", "family": "amorphous insulators on silicon, germanium and other cubic channels", "design": {"channel": "3C-SiC", "host": "Si", "guest": "Sr", "share": 0.2, "nitrogen": 0}, "what": "one periodic stack of amorphous Si₀.₈Sr₀.₂O₁.₈ and 3C-SiC(001), with two interfaces", "formula": "Sr6C60O74Si94", "method": "A stack is periodic, with two abrupt interfaces on 3C-SiC(001), and has no native oxide, interlayer, hydrogen or fixed charge. Both of the channel's faces end in Si. The insulator has just enough extra anions to take the electrons of the faces' cut bonds. The insulator was melted and quenched between the faces by the learned potential PET-MAD, with every mass set to 25 u, under restraints that keep the channel whole, its back bonds free of anions, the anions apart and the film unpolarised. Then r²SCAN relaxed it for up to about eight steps at one k-point, with the channel's inner planes held, and lined up the two sides by the potentials at their atoms. The insulator's edges are medians over 6 cells of the glass alone, which PET-MAD quenched and r²SCAN relaxed. They are from PBE0 with 1/ε∞ of exact exchange, in one snapshot of PET-MAD's zero-point and 300 K vibrations. The channel's edges are HSE06's at r²SCAN's lattice, with the valence edge raised as spin–orbit coupling raises r²SCAN's. The code is our DFT code, but for the channel's lattice and spin–orbit shift and the glass's ε∞, which are VASP's.", "check_against_measurements": {"summary": "This method failed its check, against internal photoemission from one group on 12 channels and photoemission from seven groups on silicon. Between channels, a change in the insulator's conduction edge over the channel's valence edge was 0.68 eV off (root mean square), where 0.5 was allowed and predicting no change gives 0.70. A change of insulator was 0.69 eV off for electrons, against 0.64, and 0.87 for holes, against 0.92. Without silica, both were about twice as far off as predicting no change. Against internal photoemission, the conduction edges of insulators other than silica lay 0.5 eV too low on silicon, on average, and 0.5 eV too high on germanium. Barriers for holes were 0.7 eV too high on average, and Al₂O₃'s and HfO₂'s on silicon 0.9 to 2.3 eV too high. Nine of the alloy channels weren't compared, SiGe among them. The channel's gap, which the barrier for electrons subtracts, is unchecked, as are the density, the permittivity and the bonds.", "properties": {}}, "caveats": ["The potential feels no long-range field, and it sets where the ions near the interface end up, and so the interface's dipole. Melting eight pairs again in r²SCAN moved their mean barriers by up to 0.7 eV, and the standard errors leave that out.", "A stack has a gap if r²SCAN gives it over 0.3 eV at its one k-point. The others are averaged in, and the mean is unsound if they are the majority.", "By our own rule, a cell is partly crystallised if its cations' strongest Bragg peak is over half a perfect crystal's. Glassy ones have 0.15 to 0.4 of it, and some lie between.", "The hybrid's gaps of these glasses can miss those of real films by about 2 eV either way. Silica's is 9.9 eV against a measured 8.9 (Afanas'ev and Stesmans, 2000)."], "against_photoemission": "This very pair wasn't compared. In the check's SiO₂ on 3C-SiC, the insulator's conduction edge over the channel's valence edge is within 0.1 eV of one group's measured value, and the barrier for holes is 1.09 eV above what follows from that group's gap of the insulator. This design may miss by another amount.", "this_stack": {"electron_barrier_ev": 3.502, "hole_barrier_ev": 2.471, "r2scan_gap_at_one_k_point_ev": 2.297}, "mean_of_all_stacks": {"electron_barrier_ev": 3.505, "hole_barrier_ev": 2.468, "percent_with_a_gap": 100.0}, "partly_crystallised": false, "strongest_bragg_peak_of_the_cations": 0.249, "mean_atom_of_the_channel_faces": {"bonds_to_insulator_anions": 2.0, "bonds_to_insulator_cations": 0.0, "bonds_along_the_face": 0.0, "share_with_under_four_bonds": 0.0}, "largest_force_left_ev_angstrom": 0.142, "quench_ps": 13.8, "structure_from_learned_potential": {"lattice_angstrom": [[8.708, 4.354, 0.0], [-4.354, 8.708, 0.0], [0.0, 0.0, 31.394]], "sites_fractional": [["Si", 0.9652, 0.9812, 0.4259], ["Si", 0.3217, 0.1118, 0.4168], ["Si", 0.2385, 0.4134, 0.42], ["Si", 0.5216, 0.5048, 0.4119], ["Si", 0.3935, 0.7979, 0.4151], ["Si", 0.6787, 0.8929, 0.4137], ["Si", 0.5963, 0.1975, 0.4102], ["Si", 0.8688, 0.2943, 0.4178], ["Si", 0.8064, 0.6002, 0.4151], ["Si", 0.1002, 0.6985, 0.4163], ["C", 0.2555, 0.2565, 0.3835], ["C", 0.3453, 0.9529, 0.3826], ["C", 0.4527, 0.6529, 0.3802], ["C", 0.5546, 0.3512, 0.3779], ["C", 0.6447, 0.0447, 0.3787], ["C", 0.7477, 0.7478, 0.3811], ["C", 0.8517, 0.4473, 0.3813], ["C", 0.948, 0.1448, 0.3879], ["C", 0.044, 0.8523, 0.3852], ["C", 0.1557, 0.548, 0.3837], ["Si", 0.1, 0.2001, 0.3501], ["Si", 0.1948, 0.903, 0.3484], ["Si", 0.3018, 0.6002, 0.3466], ["Si", 0.4012, 0.3022, 0.3457], ["Si", 0.4953, 0.9983, 0.3456], ["Si", 0.6005, 0.7004, 0.3457], ["Si", 0.7037, 0.4009, 0.3451], ["Si", 0.7999, 0.0971, 0.3473], ["Si", 0.8985, 0.8005, 0.3474], ["Si", 0.0038, 0.497, 0.3479], ["C", 0.15, 0.05, 0.3121], ["C", 0.45, 0.15, 0.3121], ["C", 0.35, 0.45, 0.3121], ["C", 0.65, 0.55, 0.3121], ["C", 0.55, 0.85, 0.3121], ["C", 0.85, 0.95, 0.3121], ["C", 0.75, 0.25, 0.3121], ["C", 0.05, 0.35, 0.3121], ["C", 0.95, 0.65, 0.3121], ["C", 0.25, 0.75, 0.3121], ["Si", 0.0, 0.0, 0.2774], ["Si", 0.3, 0.1, 0.2774], ["Si", 0.2, 0.4, 0.2774], ["Si", 0.5, 0.5, 0.2774], ["Si", 0.4, 0.8, 0.2774], ["Si", 0.7, 0.9, 0.2774], ["Si", 0.6, 0.2, 0.2774], ["Si", 0.9, 0.3, 0.2774], ["Si", 0.8, 0.6, 0.2774], ["Si", 0.1, 0.7, 0.2774], ["C", 0.25, 0.25, 0.2427], ["C", 0.35, 0.95, 0.2427], ["C", 0.45, 0.65, 0.2427], ["C", 0.55, 0.35, 0.2427], ["C", 0.65, 0.05, 0.2427], ["C", 0.75, 0.75, 0.2427], ["C", 0.85, 0.45, 0.2427], ["C", 0.95, 0.15, 0.2427], ["C", 0.05, 0.85, 0.2427], ["C", 0.15, 0.55, 0.2427], ["Si", 0.1, 0.2, 0.208], ["Si", 0.2, 0.9, 0.208], ["Si", 0.3, 0.6, 0.208], ["Si", 0.4, 0.3, 0.208], ["Si", 0.5, 1.0, 0.208], ["Si", 0.6, 0.7, 0.208], ["Si", 0.7, 0.4, 0.208], ["Si", 0.8, 0.1, 0.208], ["Si", 0.9, 0.8, 0.208], ["Si", 1.0, 0.5, 0.208], ["C", 0.15, 0.05, 0.1734], ["C", 0.45, 0.15, 0.1734], ["C", 0.35, 0.45, 0.1734], ["C", 0.65, 0.55, 0.1734], ["C", 0.55, 0.85, 0.1734], ["C", 0.85, 0.95, 0.1734], ["C", 0.75, 0.25, 0.1734], ["C", 0.05, 0.35, 0.1734], ["C", 0.95, 0.65, 0.1734], ["C", 0.25, 0.75, 0.1734], ["Si", 0.0, 0.0, 0.1387], ["Si", 0.3, 0.1, 0.1387], ["Si", 0.2, 0.4, 0.1387], ["Si", 0.5, 0.5, 0.1387], ["Si", 0.4, 0.8, 0.1387], ["Si", 0.7, 0.9, 0.1387], ["Si", 0.6, 0.2, 0.1387], ["Si", 0.9, 0.3, 0.1387], ["Si", 0.8, 0.6, 0.1387], ["Si", 0.1, 0.7, 0.1387], ["C", 0.25, 0.25, 0.104], ["C", 0.35, 0.95, 0.104], ["C", 0.45, 0.65, 0.104], ["C", 0.55, 0.35, 0.104], ["C", 0.65, 0.05, 0.104], ["C", 0.75, 0.75, 0.104], ["C", 0.85, 0.45, 0.104], ["C", 0.95, 0.15, 0.104], ["C", 0.05, 0.85, 0.104], ["C", 0.15, 0.55, 0.104], ["Si", 0.0969, 0.2015, 0.0699], ["Si", 0.2014, 0.9004, 0.0701], ["Si", 0.3028, 0.6026, 0.0685], ["Si", 0.3993, 0.3031, 0.0707], ["Si", 0.4974, 0.0037, 0.0711], ["Si", 0.595, 0.702, 0.0682], ["Si", 0.702, 0.4015, 0.0679], ["Si", 0.8018, 0.0997, 0.0709], ["Si", 0.8989, 0.7984, 0.0702], ["Si", 0.9947, 0.4985, 0.0678], ["C", 0.1494, 0.0511, 0.0375], ["C", 0.448, 0.1541, 0.0374], ["C", 0.3493, 0.4499, 0.0346], ["C", 0.6441, 0.553, 0.0305], ["C", 0.5436, 0.8587, 0.0353], ["C", 0.8506, 0.9497, 0.0374], ["C", 0.7545, 0.2457, 0.0349], ["C", 0.0419, 0.3474, 0.0319], ["C", 0.9436, 0.65, 0.033], ["C", 0.2543, 0.7536, 0.0325], ["Si", 0.006, 0.9838, 0.0044], ["Si", 0.2924, 0.1197, 0.0045], ["Si", 0.1959, 0.4045, 0.0015], ["Si", 0.4987, 0.4721, 0.9973], ["Si", 0.3927, 0.8412, 0.9983], ["Si", 0.6961, 0.9152, 0.0045], ["Si", 0.6013, 0.1917, 0.0043], ["Si", 0.9024, 0.2627, 0.9962], ["Si", 0.7853, 0.632, 0.9969], ["Si", 0.0995, 0.6976, 0.0014], ["O", 0.9778, 0.1396, 0.6333], ["Sr", 0.1467, 0.7283, 0.5696], ["Sr", 0.2017, 0.2547, 0.7609], ["O", 0.7848, 0.2742, 0.8188], ["Si", 0.5913, 0.3116, 0.6278], ["Si", 0.5752, 0.5115, 0.8606], ["O", 0.741, 0.7821, 0.9776], ["Si", 0.3601, 0.1347, 0.6616], ["O", 0.7989, 0.5598, 0.9514], ["O", 0.9529, 0.3936, 0.6022], ["O", 0.6445, 0.7149, 0.6623], ["Si", 0.8919, 0.1587, 0.8], ["O", 0.4185, 0.4765, 0.8448], ["O", 0.2469, 0.2597, 0.9776], ["O", 0.3022, 0.5113, 0.7444], ["O", 0.6789, 0.698, 0.5103], ["O", 0.2676, 0.4887, 0.5653], ["O", 0.4189, 0.5832, 0.6557], ["O", 0.9265, 0.5013, 0.8008], ["O", 0.467, 0.1539, 0.4391], ["Si", 0.3696, 0.0865, 0.5611], ["O", 0.5576, 0.3271, 0.9778], ["O", 0.7399, 0.4047, 0.7464], ["O", 0.4386, 0.5325, 0.9529], ["O", 0.9163, 0.4634, 0.8828], ["O", 0.2528, 0.2301, 0.6867], ["O", 0.5124, 0.0124, 0.5598], ["O", 0.0681, 0.2073, 0.5184], ["O", 0.5746, 0.6442, 0.5836], ["Si", 0.9706, 0.9738, 0.6279], ["O", 0.4987, 0.4779, 0.5197], ["O", 0.1767, 0.3973, 0.4672], ["Si", 0.8188, 0.2777, 0.721], ["O", 0.128, 0.7344, 0.7328], ["O", 0.9291, 0.3472, 0.4617], ["O", 0.0274, 0.9727, 0.4754], ["O", 0.1393, 0.6578, 0.6483], ["O", 0.6589, 0.521, 0.8158], ["Si", 0.8977, 0.5073, 0.5659], ["O", 0.8089, 0.9403, 0.4426], ["Sr", 0.2236, 0.4345, 0.6392], ["O", 0.1468, 0.5509, 0.9771], ["O", 0.3534, 0.2369, 0.5364], ["O", 0.0287, 0.1204, 0.8228], ["O", 0.9027, 0.7088, 0.6892], ["O", 0.9417, 0.2316, 0.7536], ["O", 0.881, 0.334, 0.6782], ["O", 0.9634, 0.1175, 0.9771], ["O", 0.2403, 0.999, 0.5358], ["O", 0.657, 0.4099, 0.893], ["Si", 0.2685, 0.6679, 0.7533], ["O", 0.8462, 0.3127, 0.95], ["O", 0.0099, 0.4794, 0.5279], ["Si", 0.8027, 0.4345, 0.9182], ["O", 0.6484, 0.0533, 0.9779], ["O", 0.3886, 0.4599, 0.4386], ["Si", 0.7744, 0.8054, 0.6765], ["O", 0.3907, 0.9931, 0.6887], ["Si", 0.7814, 0.4257, 0.7969], ["Si", 0.3916, 0.3947, 0.55], ["O", 0.2258, 0.1051, 0.4573], ["Si", 0.69, 0.0111, 0.7468], ["O", 0.7164, 0.1484, 0.7181], ["Si", 0.1417, 0.0695, 0.5], ["Si", 0.6261, 0.5726, 0.5366], ["O", 0.8105, 0.9224, 0.6417], ["O", 0.5613, 0.6551, 0.8868], ["Si", 0.5615, 0.6008, 0.6325], ["O", 0.7257, 0.2381, 0.4388], ["O", 0.3352, 0.9858, 0.9774], ["Si", 0.3874, 0.9473, 0.7385], ["O", 0.482, 0.3588, 0.5934], ["O", 0.9526, 0.6484, 0.4401], ["O", 0.3164, 0.1072, 0.612], ["O", 0.9948, 0.9276, 0.5809], ["O", 0.0642, 0.9105, 0.6674], ["O", 0.9099, 0.6606, 0.5809], ["O", 0.7305, 0.2308, 0.6143], ["Sr", 0.7296, 0.8794, 0.5564], ["O", 0.3943, 0.7744, 0.74], ["Sr", 0.0738, 0.884, 0.8048], ["Si", 0.0656, 0.7484, 0.6823], ["O", 0.2627, 0.0067, 0.7656], ["Si", 0.282, 0.5777, 0.8461], ["Sr", 0.5404, 0.5564, 0.7224], ["O", 0.0021, 0.7095, 0.851], ["Si", 0.997, 0.5502, 0.8464], ["O", 0.5364, 0.8485, 0.4395], ["O", 0.4464, 0.7856, 0.9527], ["O", 0.5321, 0.0013, 0.7611], ["O", 0.7983, 0.0236, 0.7871], ["O", 0.7447, 0.4607, 0.5515], ["O", 0.2484, 0.7482, 0.4409], ["Si", 0.8838, 0.273, 0.6293], ["O", 0.2662, 0.6878, 0.8065], ["O", 0.6625, 0.546, 0.438], ["O", 0.6462, 0.4583, 0.6481], ["O", 0.7287, 0.8731, 0.7219], ["Si", 0.4337, 0.6614, 0.9203], ["O", 0.2963, 0.6618, 0.891], ["Si", 0.0481, 0.3569, 0.4964], ["O", 0.151, 0.4771, 0.8446], ["O", 0.5078, 0.2211, 0.6623], ["O", 0.0521, 0.8435, 0.9777]]}, "structure_after_r2scan": {"lattice_angstrom": [[8.708, 4.354, 0.0], [-4.354, 8.708, 0.0], [0.0, 0.0, 31.394]], "sites_fractional": [["Si", 0.9676, 0.9808, 0.4246], ["Si", 0.3229, 0.1105, 0.4162], ["Si", 0.2383, 0.4122, 0.4195], ["Si", 0.521, 0.5049, 0.4112], ["Si", 0.395, 0.7983, 0.4142], ["Si", 0.6804, 0.8934, 0.4129], ["Si", 0.5979, 0.1984, 0.4097], ["Si", 0.8725, 0.2936, 0.4177], ["Si", 0.8066, 0.6003, 0.4146], ["Si", 0.1011, 0.6986, 0.4153], ["C", 0.2555, 0.2554, 0.3834], ["C", 0.3466, 0.9529, 0.382], ["C", 0.4529, 0.653, 0.3796], ["C", 0.5547, 0.3515, 0.3775], ["C", 0.6456, 0.0453, 0.3783], ["C", 0.7484, 0.7478, 0.3805], ["C", 0.8531, 0.4467, 0.3814], ["C", 0.9495, 0.1445, 0.3874], ["C", 0.0451, 0.8521, 0.3843], ["C", 0.1559, 0.547, 0.3833], ["Si", 0.1004, 0.1999, 0.3501], ["Si", 0.1957, 0.9028, 0.3482], ["Si", 0.3018, 0.5999, 0.3467], ["Si", 0.4012, 0.3021, 0.3459], ["Si", 0.4963, 0.9987, 0.3456], ["Si", 0.6009, 0.7005, 0.3456], ["Si", 0.7043, 0.4008, 0.3454], ["Si", 0.8008, 0.0974, 0.3474], ["Si", 0.899, 0.8005, 0.3473], ["Si", 0.0039, 0.4969, 0.3479], ["C", 0.15, 0.05, 0.3121], ["C", 0.45, 0.15, 0.3121], ["C", 0.35, 0.45, 0.3121], ["C", 0.65, 0.55, 0.3121], ["C", 0.55, 0.85, 0.3121], ["C", 0.85, 0.95, 0.3121], ["C", 0.75, 0.25, 0.3121], ["C", 0.05, 0.35, 0.3121], ["C", 0.95, 0.65, 0.3121], ["C", 0.25, 0.75, 0.3121], ["Si", 0.0, 0.0, 0.2774], ["Si", 0.3, 0.1, 0.2774], ["Si", 0.2, 0.4, 0.2774], ["Si", 0.5, 0.5, 0.2774], ["Si", 0.4, 0.8, 0.2774], ["Si", 0.7, 0.9, 0.2774], ["Si", 0.6, 0.2, 0.2774], ["Si", 0.9, 0.3, 0.2774], ["Si", 0.8, 0.6, 0.2774], ["Si", 0.1, 0.7, 0.2774], ["C", 0.25, 0.25, 0.2427], ["C", 0.35, 0.95, 0.2427], ["C", 0.45, 0.65, 0.2427], ["C", 0.55, 0.35, 0.2427], ["C", 0.65, 0.05, 0.2427], ["C", 0.75, 0.75, 0.2427], ["C", 0.85, 0.45, 0.2427], ["C", 0.95, 0.15, 0.2427], ["C", 0.05, 0.85, 0.2427], ["C", 0.15, 0.55, 0.2427], ["Si", 0.1, 0.2, 0.208], ["Si", 0.2, 0.9, 0.208], ["Si", 0.3, 0.6, 0.208], ["Si", 0.4, 0.3, 0.208], ["Si", 0.5, 1.0, 0.208], ["Si", 0.6, 0.7, 0.208], ["Si", 0.7, 0.4, 0.208], ["Si", 0.8, 0.1, 0.208], ["Si", 0.9, 0.8, 0.208], ["Si", 1.0, 0.5, 0.208], ["C", 0.15, 0.05, 0.1734], ["C", 0.45, 0.15, 0.1734], ["C", 0.35, 0.45, 0.1734], ["C", 0.65, 0.55, 0.1734], ["C", 0.55, 0.85, 0.1734], ["C", 0.85, 0.95, 0.1734], ["C", 0.75, 0.25, 0.1734], ["C", 0.05, 0.35, 0.1734], ["C", 0.95, 0.65, 0.1734], ["C", 0.25, 0.75, 0.1734], ["Si", 0.0, 0.0, 0.1387], ["Si", 0.3, 0.1, 0.1387], ["Si", 0.2, 0.4, 0.1387], ["Si", 0.5, 0.5, 0.1387], ["Si", 0.4, 0.8, 0.1387], ["Si", 0.7, 0.9, 0.1387], ["Si", 0.6, 0.2, 0.1387], ["Si", 0.9, 0.3, 0.1387], ["Si", 0.8, 0.6, 0.1387], ["Si", 0.1, 0.7, 0.1387], ["C", 0.25, 0.25, 0.104], ["C", 0.35, 0.95, 0.104], ["C", 0.45, 0.65, 0.104], ["C", 0.55, 0.35, 0.104], ["C", 0.65, 0.05, 0.104], ["C", 0.75, 0.75, 0.104], ["C", 0.85, 0.45, 0.104], ["C", 0.95, 0.15, 0.104], ["C", 0.05, 0.85, 0.104], ["C", 0.15, 0.55, 0.104], ["Si", 0.0976, 0.2004, 0.0699], ["Si", 0.2023, 0.8999, 0.0698], ["Si", 0.3034, 0.6019, 0.0681], ["Si", 0.3999, 0.3024, 0.0703], ["Si", 0.4975, 0.0028, 0.0708], ["Si", 0.596, 0.7012, 0.0679], ["Si", 0.7027, 0.4003, 0.0678], ["Si", 0.8021, 0.0987, 0.0708], ["Si", 0.8992, 0.798, 0.0701], ["Si", 0.9957, 0.4983, 0.0679], ["C", 0.15, 0.0501, 0.0372], ["C", 0.4485, 0.1529, 0.0369], ["C", 0.3511, 0.4497, 0.0338], ["C", 0.6472, 0.5515, 0.03], ["C", 0.5441, 0.8576, 0.0349], ["C", 0.851, 0.9486, 0.0371], ["C", 0.7552, 0.2443, 0.0349], ["C", 0.0436, 0.3468, 0.0321], ["C", 0.9456, 0.6499, 0.0331], ["C", 0.2557, 0.7532, 0.0319], ["Si", 0.0064, 0.9828, 0.0041], ["Si", 0.2929, 0.1182, 0.0041], ["Si", 0.1971, 0.4033, 0.0012], ["Si", 0.5024, 0.4711, 0.9971], ["Si", 0.3946, 0.8406, 0.9975], ["Si", 0.6967, 0.9134, 0.0041], ["Si", 0.6025, 0.1903, 0.004], ["Si", 0.9052, 0.2611, 0.9973], ["Si", 0.7899, 0.631, 0.9968], ["Si", 0.1008, 0.6969, 0.0011], ["O", 0.9942, 0.1147, 0.6326], ["Sr", 0.1485, 0.6992, 0.5695], ["Sr", 0.2198, 0.2317, 0.761], ["O", 0.808, 0.2599, 0.8206], ["Si", 0.6045, 0.283, 0.6304], ["Si", 0.5962, 0.5091, 0.8608], ["O", 0.74, 0.7797, 0.9772], ["Si", 0.37, 0.1063, 0.6626], ["O", 0.8179, 0.5648, 0.9506], ["O", 0.9644, 0.3675, 0.6026], ["O", 0.6634, 0.6884, 0.6642], ["Si", 0.9091, 0.1365, 0.8024], ["O", 0.4407, 0.4683, 0.8456], ["O", 0.2471, 0.2584, 0.9771], ["O", 0.3235, 0.4904, 0.7469], ["O", 0.6875, 0.6722, 0.5128], ["O", 0.2783, 0.4574, 0.567], ["O", 0.4358, 0.558, 0.6595], ["O", 0.9505, 0.4875, 0.8021], ["O", 0.4683, 0.1543, 0.4379], ["Si", 0.3753, 0.0585, 0.5619], ["O", 0.5588, 0.3253, 0.9773], ["O", 0.7656, 0.3869, 0.7482], ["O", 0.4511, 0.5342, 0.9518], ["O", 0.9361, 0.4536, 0.8841], ["O", 0.2659, 0.2051, 0.6877], ["O", 0.5125, 0.9746, 0.5603], ["O", 0.0774, 0.1993, 0.5186], ["O", 0.5871, 0.6139, 0.5864], ["Si", 0.984, 0.949, 0.6276], ["O", 0.5092, 0.4515, 0.5216], ["O", 0.1794, 0.3944, 0.4671], ["Si", 0.8409, 0.257, 0.7231], ["O", 0.1513, 0.7095, 0.7302], ["O", 0.9349, 0.3383, 0.4622], ["O", 0.0307, 0.9694, 0.4738], ["O", 0.1508, 0.6334, 0.6465], ["O", 0.6826, 0.5101, 0.8162], ["Si", 0.9044, 0.4838, 0.5685], ["O", 0.8116, 0.9397, 0.441], ["Sr", 0.2403, 0.4122, 0.6415], ["O", 0.1484, 0.55, 0.9768], ["O", 0.371, 0.2097, 0.5375], ["O", 0.0445, 0.1019, 0.8267], ["O", 0.9205, 0.6886, 0.6904], ["O", 0.962, 0.2074, 0.7558], ["O", 0.9034, 0.3092, 0.6796], ["O", 0.9644, 0.1162, 0.9769], ["O", 0.2422, 0.9832, 0.5351], ["O", 0.6752, 0.4099, 0.8938], ["Si", 0.2854, 0.6483, 0.7536], ["O", 0.8518, 0.3137, 0.9514], ["O", 0.0165, 0.4693, 0.5294], ["Si", 0.8196, 0.4353, 0.9193], ["O", 0.6493, 0.0516, 0.9776], ["O", 0.3879, 0.4613, 0.4377], ["Si", 0.7912, 0.7833, 0.6781], ["O", 0.3974, 0.9658, 0.6904], ["Si", 0.8057, 0.4106, 0.7987], ["Si", 0.4051, 0.3665, 0.5524], ["O", 0.2314, 0.0984, 0.4575], ["Si", 0.7074, 0.9932, 0.748], ["O", 0.7356, 0.1305, 0.7192], ["Si", 0.1467, 0.0597, 0.4998], ["Si", 0.636, 0.5458, 0.5389], ["O", 0.825, 0.8995, 0.6428], ["O", 0.5786, 0.6553, 0.8858], ["Si", 0.5777, 0.5734, 0.6356], ["O", 0.7276, 0.2399, 0.4377], ["O", 0.335, 0.9847, 0.9765], ["Si", 0.404, 0.9255, 0.7406], ["O", 0.4965, 0.3319, 0.5956], ["O", 0.9535, 0.6487, 0.4389], ["O", 0.3249, 0.0802, 0.6129], ["O", 0.0019, 0.9023, 0.5801], ["O", 0.0823, 0.8864, 0.6656], ["O", 0.9102, 0.6355, 0.5851], ["O", 0.7447, 0.2042, 0.6167], ["Sr", 0.7347, 0.8515, 0.56], ["O", 0.4144, 0.7537, 0.7419], ["Sr", 0.1577, 0.8886, 0.8335], ["Si", 0.0832, 0.7253, 0.6818], ["O", 0.2843, 0.9853, 0.7702], ["Si", 0.3021, 0.5644, 0.8464], ["Sr", 0.5617, 0.5391, 0.7262], ["O", 0.0264, 0.6979, 0.8527], ["Si", 0.0186, 0.5388, 0.8478], ["O", 0.5385, 0.8476, 0.4385], ["O", 0.451, 0.7892, 0.9511], ["O", 0.5484, 0.9849, 0.7612], ["O", 0.8078, 0.0093, 0.7894], ["O", 0.7549, 0.4326, 0.5523], ["O", 0.2493, 0.7492, 0.4394], ["Si", 0.8989, 0.2474, 0.6308], ["O", 0.2833, 0.6714, 0.8066], ["O", 0.6617, 0.5473, 0.4366], ["O", 0.6598, 0.4291, 0.6509], ["O", 0.743, 0.8549, 0.7226], ["Si", 0.4504, 0.6625, 0.9196], ["O", 0.3152, 0.6631, 0.8886], ["Si", 0.0544, 0.3487, 0.4968], ["O", 0.1721, 0.4635, 0.847], ["O", 0.52, 0.1875, 0.663], ["O", 0.0526, 0.8427, 0.9771]]}, "definitions": "The barrier for holes is the channel's valence edge less the insulator's, and that for electrons is the insulator's conduction edge less the channel's. By our own rule, the glass's valence edge passes over one filled level for every 20 anions, which in oxides usually puts it 0.2 to 0.7 eV under the highest, and with nitrogen can put it further. Its conduction edge passes over up to as many empty levels that are spread over fewer than ten atoms.", "run_times": ["r²SCAN and HSE06 on the channel's crystal in our DFT code (8 atoms): 9 s on 16 vCPUs (AMD EPYC).", "melt, quench and vibrations of the glass with PET-MAD, 6 runs (112 atoms): 2,653 to 2,902 s each on 4 vCPUs (AMD EPYC).", "r²SCAN relaxation of the glass in our DFT code, 6 runs (112 atoms): 242 to 534 s each on 16 vCPUs (AMD EPYC, Intel Xeon).", "levels of the glass in our DFT code, once with HSE06 and twice with dielectric-dependent PBE0, 6 runs (112 atoms): 227 to 497 s each on 16 vCPUs (AMD EPYC, Intel Xeon).", "melt and quench of the insulator on the channel with PET-MAD, 10 runs (234 atoms): 713 to 1,819 s each on 16 vCPUs (AMD EPYC, Intel Xeon).", "r²SCAN relaxation of the stack in our DFT code, 10 runs (234 atoms): 74 to 204 s each on 16 vCPUs (AMD EPYC, Intel Xeon)."]}